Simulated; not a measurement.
{"material": "CrB on β-Ga₂O₃(010)", "family": "contacts to zinc oxide and gallium oxide", "design": {"semiconductor": "beta-Ga2O3", "face": "(010)", "contact": "CrB"}, "name": "CrB on β-Ga₂O₃(010)", "semiconductor": "beta-Ga2O3", "semiconductor_face": "(010)", "contact": "CrB", "contact_structure": "relaxed from COD 9008948", "contact_space_group": "Cmcm", "spin": "none, so any magnetic order is left out", "terminating_element": null, "segregated_element": null, "method": "Periodic cells of alternating semiconductor and contact, each with two interfaces and its own orientation of the contact, which takes the strain. The learned potential PET-MAD chose each cell's endings and arrangement. The DFT code then relaxed all but the semiconductor's middle in r²SCAN (PAW, 480 eV). A barrier joins r²SCAN's Fermi level to the bulk's HSE06 band edges through the electrostatic potential in that middle. It and the interface energy are means of the cell's two interfaces. The interface energy is against the bulk semiconductor and the strained contact, whose strain energy is the learned potential's, at the chemical potentials given, which are in the middle of any range that is left free, and against the pure element for any added atoms. That with no reservoir has each cell at the potentials that favour it least, of those that the two crystals allow. A relaxation has settled once its forces are under 0.12 eV/Å and the next step promises under 0.03 eV, or once they are under 0.35 eV/Å and two steps have gained under 0.03 eV.", "check_against_measurements": {"summary": "This method failed its comparison with measurements on such contacts. Against published electron barriers of 28 contacts on ZnO and β-Ga₂O₃, it was 0.57 eV off (root mean square), and 0.28 eV too low on average. The difference between two contacts was 0.75 eV off, which is worse than the 0.25 eV of predicting none, as it makes barriers vary with the metal far more than measured ones do. Compounds and interface energies are unchecked. That comparison came before the search was made to favour stoichiometric faces, and a rerun of most of its cases was still worse than predicting none. The calculated gaps of ZnO and β-Ga₂O₃ are only 2.50 and 4.19 eV, against a measured 3.35 (as quoted in Allen's thesis, University of Canterbury, 2008) and 4.88 (as quoted by Mock et al., Physical Review B 96, 245205, 2017), so hole barriers are probably too low. So these values are this method's, and aren't known to be a real contact's.", "properties": {}}, "notes": ["every interface is clean and at 0 K; the search lets the outer 3 to 4 Å of each crystal mix, which for a reactive metal can take up most or all of the contact, as that may be only 11 Å thick", "the search is short and can miss the lowest arrangement, and the barriers have no image lowering or band bending", "the k-mesh is shifted to leave out the zone's centre, so states at a band's very edge aren't sampled; a negative barrier means that the Fermi level lies in the band, and its size is rough", "in choosing the cells, any more or less O than a stoichiometric face has was priced at whichever end of the semiconductor's range of chemical potentials favours it least"], "caution": "Some of these results are doubtful; see the notes after them.", "electron_barrier_eV": 0.51, "hole_barrier_eV": 3.67, "hse06_band_gap_eV": 4.19, "interface_energy_J_per_m2": 2.53, "interface_energy_with_no_reservoir_J_per_m2": 2.66, "values_are": "means over the cells", "cells_without_a_result": 0, "barrier_standard_error_eV": 0.19, "barrier_standard_error_is": "from the 0.27 eV by which such a contact's cells usually scatter", "chemical_potentials_against_the_elements_eV": {"Ga": -2.61, "O": -1.74, "Cr": -0.54, "B": -0.54}, "cells": [{"contact_face": "(010)", "contact_strains_percent": [2.5, 0.1], "area_angstrom2": 69.1, "formula": "B66Cr64Ga64O96", "electron_barrier_eV": 0.49, "hole_barrier_eV": 3.7, "interface_energy_J_per_m2": 2.5, "k_mesh": [6, 2, 1], "largest_force_eV_per_angstrom": 0.028, "relaxation_settled": true, "thickest_mixed_layer_angstrom": 0.0, "contact_atoms": 130, "contact_atoms_over_3.6_angstrom_from_the_semiconductors": 94, "structure_from_the_learned_potential": {"lattice_angstrom": [[5.808, 0.0, 0.0], [2.884, 11.902, 0.0], [-0.003, -4.447, 40.543]], "species": ["Cr", "Cr", "Cr", "Cr", "Cr", "Cr", "Cr", "Cr", "B", "B", "B", "B", "B", "B", "B", "B", "B", "B", "B", "B", "B", "B", "B", "B", "Cr", "Cr", "Cr", "Cr", "Cr", "Cr", "Cr", "Cr", "B", "O", "Ga", "Ga", "O", "O", "O", "O", "O", "Ga", "Ga", "Ga", "Ga", "O", "Ga", "O", "O", "O", "O", "O", "Ga", "O", "O", "O", "Ga", "O", "O", "Ga", "O", "Ga", "Ga", "Ga", "Ga", "Ga", "Ga", "O", "O", "O", "O", "O", "O", "Ga", "Ga", "Ga", "Ga", "O", "O", "O", "O", "O", "O", "Ga", "Ga", "Ga", "Ga", "O", "O", "O", "O", "O", "O", "Ga", "Ga", "Ga", "Ga", "O", "O", "O", "O", "O", "O", "Ga", "Ga", "Ga", "Ga", "O", "O", "O", "O", "O", "O", "Ga", "Ga", "Ga", "Ga", "O", "O", "O", "O", "O", "O", "Ga", "Ga", "Ga", "Ga", "O", "O", "O", "O", "O", "O", "Ga", "Ga", "Ga", "Ga", "O", "O", "O", "O", "O", "O", "Ga", "Ga", "Ga", "Ga", "O", "O", "O", "O", "O", "O", "Ga", "Ga", "Ga", "Ga", "O", "O", "O", "O", "O", "O", "Ga", "O", "Ga", "O", "Ga", "O", "O", "O", "O", "Ga", "Ga", "O", "O", "O", "O", "Ga", "Ga", "O", "Ga", "O", "Ga", "Ga", "O", "O", "O", "O", "O", "Ga", "Ga", "O", "B", "Cr", "Cr", "Cr", "Cr", "Cr", "Cr", "Cr", "Cr", "B", "B", "B", "B", "B", "B", "B", "B", "B", "B", "B", "B", "B", "B", "B", "B", "Cr", "Cr", "Cr", "Cr", "Cr", "Cr", "Cr", "Cr", "Cr", "Cr", "Cr", "Cr", "Cr", "Cr", "Cr", "Cr", "B", "B", "B", "B", "B", "B", "B", "B", "B", "B", "B", "B", "B", "B", "B", "B", "Cr", "Cr", "Cr", "Cr", "Cr", "Cr", "Cr", "Cr", "Cr", "Cr", "Cr", "Cr", "Cr", "Cr", "Cr", "Cr", "B", "B", "B", "B", "B", "B", "B", "B", "B", "B", "B", "B", "B", "B", "B", "B", "Cr", "Cr", "Cr", "Cr", "Cr", "Cr", "Cr", "Cr"], "cartesian_positions_angstrom": [[5.84, 6.114, -14.885], [2.898, 6.131, -14.874], [5.815, 9.174, -14.843], [2.881, 9.169, -14.834], [2.91, 3.159, -14.799], [2.916, 0.217, -14.78], [5.825, 3.156, -14.781], [5.82, 0.218, -14.773], [4.346, 7.654, -14.314], [7.266, 7.63, -14.293], [4.366, 4.632, -14.218], [1.47, 4.654, -14.199], [4.343, 10.632, -14.162], [7.256, 10.642, -14.156], [1.463, 1.688, -14.118], [4.367, 1.701, -14.111], [5.775, 7.65, -13.348], [2.927, 7.651, -13.276], [5.827, 4.658, -13.204], [2.913, 4.699, -13.192], [5.805, 10.608, -13.138], [2.889, 10.596, -13.117], [2.917, 1.713, -13.07], [5.817, 1.714, -13.06], [4.413, 6.161, -12.781], [4.358, 9.082, -12.672], [7.25, 6.263, -12.66], [7.236, 9.028, -12.62], [1.493, 3.227, -12.568], [4.361, 0.211, -12.552], [1.472, 0.165, -12.549], [4.319, 3.249, -12.521], [5.64, 7.685, -11.556], [6.99, 7.654, -11.062], [5.666, 4.97, -10.818], [3.276, 6.611, -10.81], [4.355, 0.161, -10.674], [4.371, 11.868, -10.667], [4.31, 3.628, -10.63], [1.475, 3.918, -10.614], [4.646, 8.151, -10.602], [7.433, 10.187, -10.523], [1.328, 1.875, -10.485], [4.415, 10.822, -9.167], [2.947, 4.023, -9.174], [5.775, 5.948, -9.172], [4.339, 1.154, -9.145], [2.875, 5.999, -9.166], [6.019, 9.836, -9.116], [2.722, 2.047, -9.115], [2.801, 9.942, -9.086], [5.962, 1.951, -9.046], [5.724, 7.857, -8.944], [4.318, 0.074, -7.631], [4.168, 3.994, -7.65], [4.415, 11.836, -7.621], [5.788, 4.858, -7.652], [1.574, 3.898, -7.635], [7.142, 8.014, -7.63], [2.9, 7.012, -7.622], [4.477, 7.948, -7.554], [7.37, 10.055, -7.555], [1.367, 1.876, -7.538], [4.362, 10.824, -6.074], [4.35, 1.075, -6.073], [2.985, 4.073, -6.075], [5.715, 7.82, -6.019], [2.751, 9.938, -6.074], [5.953, 1.966, -6.073], [5.946, 9.826, -6.102], [2.767, 2.068, -6.098], [2.846, 6.004, -6.098], [5.838, 5.893, -6.116], [5.802, 4.873, -4.557], [2.89, 7.029, -4.557], [7.328, 10.013, -4.557], [1.364, 1.888, -4.557], [4.192, 3.996, -4.557], [4.5, 7.906, -4.557], [1.58, 3.888, -4.557], [7.111, 8.013, -4.557], [4.309, 0.045, -4.557], [4.382, 11.857, -4.557], [4.339, 10.824, -3.038], [4.352, 1.078, -3.038], [2.982, 4.062, -3.038], [5.709, 7.839, -3.038], [2.729, 9.947, -3.038], [5.962, 1.955, -3.038], [5.926, 9.839, -3.038], [2.766, 2.062, -3.038], [2.847, 5.996, -3.038], [5.844, 5.906, -3.038], [5.802, 4.873, -1.519], [2.89, 7.029, -1.519], [7.328, 10.013, -1.519], [1.364, 1.888, -1.519], [4.192, 3.996, -1.519], [4.5, 7.906, -1.519], [1.58, 3.888, -1.519], [7.111, 8.013, -1.519], [4.309, 0.045, -1.519], [4.382, 11.857, -1.519], [4.339, 10.824, 0.0], [4.352, 1.078, 0.0], [2.982, 4.062, 0.0], [5.709, 7.839, 0.0], [2.729, 9.947, 0.0], [5.962, 1.955, 0.0], [5.926, 9.839, 0.0], [2.766, 2.062, 0.0], [2.847, 5.996, 0.0], [5.844, 5.906, 0.0], [5.802, 4.873, 1.519], [2.89, 7.029, 1.519], [7.328, 10.013, 1.519], [1.364, 1.888, 1.519], [4.192, 3.996, 1.519], [4.5, 7.906, 1.519], [1.58, 3.888, 1.519], [7.111, 8.013, 1.519], [4.309, 0.045, 1.519], [4.382, 11.857, 1.519], [4.339, 10.824, 3.038], [4.352, 1.078, 3.038], [2.982, 4.062, 3.038], [5.709, 7.839, 3.038], [2.729, 9.947, 3.038], [5.962, 1.955, 3.038], [5.926, 9.839, 3.038], [2.766, 2.062, 3.038], [2.847, 5.996, 3.038], [5.844, 5.906, 3.038], [5.802, 4.873, 4.557], [2.89, 7.029, 4.557], [7.328, 10.013, 4.557], [1.364, 1.888, 4.557], [4.192, 3.996, 4.557], [4.5, 7.906, 4.557], [1.58, 3.888, 4.557], [7.111, 8.013, 4.557], [4.309, 0.045, 4.557], [4.382, 11.857, 4.557], [4.339, 10.828, 6.084], [4.347, 1.069, 6.07], [2.988, 4.075, 6.048], [5.709, 7.84, 6.044], [2.726, 9.951, 6.106], [5.946, 1.97, 6.075], [5.924, 9.843, 6.11], [2.765, 2.062, 6.104], [2.842, 6.001, 6.094], [5.857, 5.905, 6.091], [1.359, 1.881, 7.538], [7.324, 10.026, 7.613], [5.821, 4.873, 7.604], [2.888, 7.035, 7.605], [4.495, 7.915, 7.579], [4.206, 3.998, 7.588], [7.113, 8.021, 7.624], [1.596, 3.879, 7.622], [4.306, 0.058, 7.62], [4.372, 11.856, 7.638], [5.709, 7.831, 9.048], [5.932, 2.005, 9.076], [3.02, 4.107, 9.072], [5.874, 5.891, 9.146], [4.355, 1.068, 9.141], [2.852, 6.027, 9.159], [2.792, 2.072, 9.158], [5.916, 9.857, 9.16], [2.706, 9.95, 9.179], [4.323, 10.819, 9.174], [1.372, 1.916, 10.465], [4.494, 7.913, 10.557], [4.261, 3.993, 10.611], [7.065, 8.007, 10.634], [1.666, 3.891, 10.646], [2.873, 7.114, 10.667], [7.293, 9.98, 10.699], [4.33, 0.052, 10.686], [5.872, 4.88, 10.691], [4.313, 11.908, 10.697], [5.669, 7.834, 11.996], [3.087, 4.252, 12.046], [6.109, 2.198, 12.134], [5.811, 9.863, 12.141], [2.843, 9.593, 12.152], [5.827, 5.932, 12.188], [2.89, 6.123, 12.198], [4.719, 0.668, 12.334], [4.202, 10.925, 12.336], [2.654, 1.716, 12.591], [1.302, 1.75, 13.085], [2.847, 9.211, 14.051], [5.808, 6.132, 14.078], [2.889, 6.173, 14.081], [5.828, 9.191, 14.098], [2.884, 3.091, 14.143], [2.89, 0.323, 14.186], [5.808, 3.144, 14.193], [0.056, 0.221, 14.304], [4.345, 7.678, 14.58], [7.253, 7.675, 14.59], [4.341, 4.658, 14.639], [1.451, 4.669, 14.657], [7.248, 10.66, 14.715], [4.355, 10.621, 14.728], [4.38, 1.712, 14.8], [1.42, 1.712, 14.87], [2.894, 7.667, 15.636], [5.799, 7.653, 15.644], [2.899, 4.705, 15.681], [5.796, 4.694, 15.685], [5.804, 10.619, 15.724], [2.894, 10.597, 15.743], [2.91, 1.694, 15.816], [5.798, 1.718, 15.835], [4.347, 6.185, 16.295], [4.352, 9.123, 16.308], [7.252, 6.183, 16.303], [7.246, 9.124, 16.326], [4.334, 3.233, 16.359], [1.458, 3.237, 16.366], [4.351, 0.193, 16.398], [1.483, 0.178, 16.41], [5.803, 4.698, 17.966], [2.899, 4.697, 17.967], [2.895, 7.654, 17.948], [2.892, 10.618, 17.991], [5.81, 1.704, 18.019], [5.8, 7.655, 17.95], [5.797, 10.612, 17.992], [2.906, 1.709, 18.016], [7.252, 6.178, 18.571], [4.349, 6.179, 18.568], [4.344, 9.128, 18.576], [1.457, 0.206, 18.615], [1.45, 3.207, 18.593], [7.25, 9.128, 18.582], [4.361, 0.206, 18.609], [4.354, 3.207, 18.592], [5.8, 6.179, 19.593], [2.897, 6.179, 19.593], [2.893, 9.129, 19.602], [5.812, 0.206, 19.626], [5.806, 3.208, 19.611], [5.796, 9.128, 19.604], [2.909, 0.206, 19.626], [2.902, 3.209, 19.612], [7.251, 7.654, 20.209], [4.347, 7.655, 20.209], [4.343, 10.611, 20.221], [1.454, 1.71, 20.221], [1.448, 4.7, 20.208], [7.247, 10.612, 20.221], [4.358, 1.71, 20.22], [4.352, 4.7, 20.208], [5.801, 6.185, 21.852], [2.897, 6.184, 21.852], [2.893, 9.136, 21.861], [5.813, 0.199, 21.855], [5.807, 3.205, 21.843], [5.797, 9.136, 21.861], [2.909, 0.2, 21.855], [2.902, 3.204, 21.844], [7.25, 7.662, 22.47], [4.346, 7.662, 22.47], [4.342, 10.614, 22.466], [1.454, 1.698, 22.443], [1.448, 4.699, 22.448], [7.247, 10.615, 22.468], [4.357, 1.699, 22.442], [4.351, 4.698, 22.449], [5.797, 7.664, 23.493], [2.894, 7.664, 23.495], [2.89, 10.615, 23.492], [5.81, 1.7, 23.452], [5.802, 4.698, 23.469], [5.795, 10.615, 23.487], [2.906, 1.7, 23.457], [2.899, 4.698, 23.471], [7.248, 9.139, 24.12], [4.345, 9.14, 24.118], [1.458, 0.199, 24.078], [1.451, 3.203, 24.051], [7.252, 6.185, 24.098], [4.362, 0.206, 24.079], [4.355, 3.198, 24.048], [4.348, 6.186, 24.099]]}, "structure_relaxed_in_r2scan": {"lattice_angstrom": [[5.808, 0.0, 0.0], [2.884, 11.902, 0.0], [-0.001, -4.457, 40.584]], "species": ["Cr", "Cr", "Cr", "Cr", "Cr", "Cr", "Cr", "Cr", "B", "B", "B", "B", "B", "B", "B", "B", "B", "B", "B", "B", "B", "B", "B", "B", "Cr", "Cr", "Cr", "Cr", "Cr", "Cr", "Cr", "Cr", "B", "O", "Ga", "Ga", "O", "O", "O", "O", "O", "Ga", "Ga", "Ga", "Ga", "O", "Ga", "O", "O", "O", "O", "O", "Ga", "O", "O", "O", "Ga", "O", "O", "Ga", "O", "Ga", "Ga", "Ga", "Ga", "Ga", "Ga", "O", "O", "O", "O", "O", "O", "Ga", "Ga", "Ga", "Ga", "O", "O", "O", "O", "O", "O", "Ga", "Ga", "Ga", "Ga", "O", "O", "O", "O", "O", "O", "Ga", "Ga", "Ga", "Ga", "O", "O", "O", "O", "O", "O", "Ga", "Ga", "Ga", "Ga", "O", "O", "O", "O", "O", "O", "Ga", "Ga", "Ga", "Ga", "O", "O", "O", "O", "O", "O", "Ga", "Ga", "Ga", "Ga", "O", "O", "O", "O", "O", "O", "Ga", "Ga", "Ga", "Ga", "O", "O", "O", "O", "O", "O", "Ga", "Ga", "Ga", "Ga", "O", "O", "O", "O", "O", "O", "Ga", "Ga", "Ga", "Ga", "O", "O", "O", "O", "O", "O", "Ga", "O", "Ga", "O", "Ga", "O", "O", "O", "O", "Ga", "Ga", "O", "O", "O", "O", "Ga", "Ga", "O", "Ga", "O", "Ga", "Ga", "O", "O", "O", "O", "O", "Ga", "Ga", "O", "B", "Cr", "Cr", "Cr", "Cr", "Cr", "Cr", "Cr", "Cr", "B", "B", "B", "B", "B", "B", "B", "B", "B", "B", "B", "B", "B", "B", "B", "B", "Cr", "Cr", "Cr", "Cr", "Cr", "Cr", "Cr", "Cr", "Cr", "Cr", "Cr", "Cr", "Cr", "Cr", "Cr", "Cr", "B", "B", "B", "B", "B", "B", "B", "B", "B", "B", "B", "B", "B", "B", "B", "B", "Cr", "Cr", "Cr", "Cr", "Cr", "Cr", "Cr", "Cr", "Cr", "Cr", "Cr", "Cr", "Cr", "Cr", "Cr", "Cr", "B", "B", "B", "B", "B", "B", "B", "B", "B", "B", "B", "B", "B", "B", "B", "B", "Cr", "Cr", "Cr", "Cr", "Cr", "Cr", "Cr", "Cr"], "cartesian_positions_angstrom": [[5.833, 6.126, -14.91], [2.902, 6.136, -14.896], [5.826, 9.178, -14.866], [2.878, 9.175, -14.86], [2.912, 3.17, -14.828], [2.909, 0.223, -14.821], [5.816, 3.167, -14.824], [5.819, 0.225, -14.815], [4.35, 7.663, -14.296], [7.27, 7.639, -14.282], [4.366, 4.646, -14.208], [1.464, 4.655, -14.217], [4.346, 10.635, -14.156], [7.254, 10.662, -14.153], [1.456, 1.697, -14.127], [4.362, 1.704, -14.125], [5.787, 7.666, -13.326], [2.925, 7.661, -13.284], [5.825, 4.65, -13.209], [2.91, 4.686, -13.211], [5.807, 10.608, -13.155], [2.887, 10.608, -13.138], [2.91, 1.719, -13.127], [5.81, 1.732, -13.117], [4.412, 6.174, -12.767], [4.354, 9.091, -12.699], [7.251, 6.229, -12.719], [7.258, 9.054, -12.63], [1.482, 3.236, -12.598], [4.354, 0.224, -12.574], [1.47, 0.185, -12.574], [4.322, 3.244, -12.573], [5.682, 7.658, -11.54], [7.022, 7.648, -11.006], [5.647, 4.949, -10.816], [3.206, 6.664, -10.825], [4.356, 0.192, -10.656], [4.369, 11.874, -10.644], [4.288, 3.643, -10.6], [1.452, 3.893, -10.582], [4.677, 8.113, -10.588], [7.433, 10.233, -10.548], [1.306, 1.87, -10.502], [4.416, 10.822, -9.167], [2.951, 4.027, -9.213], [5.792, 5.943, -9.147], [4.328, 1.185, -9.143], [2.864, 5.992, -9.156], [6.027, 9.84, -9.1], [2.705, 2.058, -9.084], [2.801, 9.934, -9.085], [5.956, 1.961, -9.023], [5.731, 7.849, -8.951], [4.315, 0.077, -7.629], [4.164, 3.999, -7.64], [4.412, 11.835, -7.612], [5.788, 4.857, -7.65], [1.574, 3.9, -7.59], [7.136, 8.01, -7.597], [2.9, 7.0, -7.623], [4.481, 7.937, -7.544], [7.375, 10.057, -7.573], [1.367, 1.882, -7.548], [4.363, 10.825, -6.084], [4.35, 1.072, -6.085], [2.982, 4.07, -6.101], [5.718, 7.823, -6.038], [2.744, 9.955, -6.063], [5.958, 1.95, -6.056], [5.947, 9.832, -6.076], [2.767, 2.062, -6.072], [2.848, 6.004, -6.083], [5.832, 5.895, -6.098], [5.802, 4.873, -4.557], [2.89, 7.029, -4.557], [7.328, 10.013, -4.557], [1.364, 1.888, -4.557], [4.192, 3.996, -4.557], [4.5, 7.906, -4.557], [1.58, 3.888, -4.557], [7.111, 8.013, -4.557], [4.309, 0.045, -4.557], [4.382, 11.857, -4.557], [4.339, 10.824, -3.038], [4.352, 1.078, -3.038], [2.982, 4.062, -3.038], [5.709, 7.839, -3.038], [2.729, 9.947, -3.038], [5.962, 1.955, -3.038], [5.926, 9.839, -3.038], [2.766, 2.062, -3.038], [2.847, 5.996, -3.038], [5.844, 5.906, -3.038], [5.802, 4.873, -1.519], [2.89, 7.029, -1.519], [7.328, 10.013, -1.519], [1.364, 1.888, -1.519], [4.192, 3.996, -1.519], [4.5, 7.906, -1.519], [1.58, 3.888, -1.519], [7.111, 8.013, -1.519], [4.309, 0.045, -1.519], [4.382, 11.857, -1.519], [4.339, 10.824, 0.0], [4.352, 1.078, 0.0], [2.982, 4.062, 0.0], [5.709, 7.839, 0.0], [2.729, 9.947, 0.0], [5.962, 1.955, 0.0], [5.926, 9.839, 0.0], [2.766, 2.062, 0.0], [2.847, 5.996, 0.0], [5.844, 5.906, 0.0], [5.802, 4.873, 1.519], [2.89, 7.029, 1.519], [7.328, 10.013, 1.519], [1.364, 1.888, 1.519], [4.192, 3.996, 1.519], [4.5, 7.906, 1.519], [1.58, 3.888, 1.519], [7.111, 8.013, 1.519], [4.309, 0.045, 1.519], [4.382, 11.857, 1.519], [4.339, 10.824, 3.038], [4.352, 1.078, 3.038], [2.982, 4.062, 3.038], [5.709, 7.839, 3.038], [2.729, 9.947, 3.038], [5.962, 1.955, 3.038], [5.926, 9.839, 3.038], [2.766, 2.062, 3.038], [2.847, 5.996, 3.038], [5.844, 5.906, 3.038], [5.802, 4.873, 4.557], [2.89, 7.029, 4.557], [7.328, 10.013, 4.557], [1.364, 1.888, 4.557], [4.192, 3.996, 4.557], [4.5, 7.906, 4.557], [1.58, 3.888, 4.557], [7.111, 8.013, 4.557], [4.309, 0.045, 4.557], [4.382, 11.857, 4.557], [4.335, 10.826, 6.094], [4.35, 1.067, 6.081], [2.984, 4.07, 6.069], [5.713, 7.845, 6.064], [2.718, 9.96, 6.092], [5.955, 1.957, 6.062], [5.923, 9.846, 6.074], [2.765, 2.056, 6.075], [2.844, 5.998, 6.079], [5.85, 5.905, 6.078], [1.366, 1.88, 7.55], [7.318, 10.023, 7.628], [5.822, 4.877, 7.604], [2.888, 7.028, 7.605], [4.497, 7.902, 7.568], [4.203, 4.009, 7.58], [7.11, 8.015, 7.59], [1.598, 3.884, 7.591], [4.306, 0.055, 7.611], [4.364, 11.854, 7.626], [5.708, 7.836, 9.065], [5.939, 1.994, 9.061], [3.024, 4.11, 9.09], [5.868, 5.888, 9.131], [4.358, 1.058, 9.146], [2.85, 6.032, 9.148], [2.786, 2.066, 9.118], [5.912, 9.856, 9.11], [2.696, 9.954, 9.164], [4.319, 10.814, 9.176], [1.38, 1.906, 10.468], [4.488, 7.916, 10.54], [4.257, 3.989, 10.604], [7.045, 8.013, 10.604], [1.675, 3.896, 10.619], [2.86, 7.14, 10.661], [7.291, 9.983, 10.736], [4.324, 0.047, 10.677], [5.872, 4.876, 10.687], [4.321, 11.901, 10.671], [5.644, 7.826, 12.02], [3.081, 4.288, 12.068], [6.134, 2.168, 12.107], [5.791, 9.848, 12.103], [2.819, 9.6, 12.123], [5.823, 5.929, 12.163], [2.888, 6.148, 12.175], [4.659, 0.721, 12.347], [4.179, 10.907, 12.339], [2.67, 1.704, 12.525], [1.33, 1.712, 13.059], [2.852, 9.201, 14.092], [5.808, 6.143, 14.094], [2.884, 6.18, 14.093], [5.82, 9.192, 14.118], [2.904, 3.109, 14.15], [2.897, 0.284, 14.239], [5.808, 3.146, 14.217], [0.059, 0.229, 14.287], [4.34, 7.69, 14.636], [7.248, 7.677, 14.647], [4.342, 4.664, 14.657], [1.453, 4.664, 14.674], [7.248, 10.642, 14.731], [4.355, 10.607, 14.729], [4.38, 1.716, 14.803], [1.434, 1.722, 14.845], [2.892, 7.662, 15.645], [5.794, 7.655, 15.647], [2.901, 4.717, 15.672], [5.8, 4.691, 15.675], [5.801, 10.612, 15.737], [2.896, 10.602, 15.728], [2.916, 1.694, 15.801], [5.804, 1.718, 15.815], [4.349, 6.183, 16.333], [4.346, 9.124, 16.345], [7.247, 6.181, 16.339], [7.25, 9.127, 16.349], [4.332, 3.231, 16.376], [1.472, 3.234, 16.383], [4.357, 0.19, 16.415], [1.478, 0.181, 16.431], [5.806, 4.698, 17.963], [2.903, 4.69, 17.96], [2.897, 7.655, 17.947], [2.894, 10.624, 17.984], [5.816, 1.711, 18.007], [5.801, 7.654, 17.951], [5.794, 10.622, 17.989], [2.906, 1.705, 18.004], [7.255, 6.177, 18.592], [4.352, 6.178, 18.59], [4.346, 9.135, 18.6], [1.457, 0.214, 18.636], [1.453, 3.202, 18.612], [7.252, 9.134, 18.603], [4.364, 0.213, 18.628], [4.358, 3.202, 18.609], [5.804, 6.179, 19.609], [2.9, 6.177, 19.607], [2.895, 9.133, 19.618], [5.814, 0.21, 19.64], [5.808, 3.207, 19.622], [5.798, 9.132, 19.617], [2.911, 0.209, 19.64], [2.906, 3.204, 19.624], [7.253, 7.655, 20.221], [4.349, 7.655, 20.22], [4.346, 10.618, 20.233], [1.457, 1.711, 20.231], [1.449, 4.695, 20.219], [7.249, 10.618, 20.232], [4.36, 1.708, 20.229], [4.354, 4.697, 20.218], [5.803, 6.18, 21.878], [2.899, 6.181, 21.877], [2.894, 9.138, 21.886], [5.815, 0.204, 21.879], [5.81, 3.204, 21.867], [5.798, 9.138, 21.884], [2.911, 0.205, 21.879], [2.905, 3.201, 21.868], [7.253, 7.661, 22.495], [4.349, 7.662, 22.492], [4.344, 10.618, 22.49], [1.457, 1.702, 22.465], [1.451, 4.694, 22.473], [7.248, 10.619, 22.491], [4.36, 1.703, 22.465], [4.354, 4.696, 22.473], [5.8, 7.662, 23.51], [2.898, 7.661, 23.511], [2.891, 10.621, 23.507], [5.811, 1.705, 23.469], [5.806, 4.692, 23.487], [5.797, 10.621, 23.504], [2.91, 1.704, 23.476], [2.903, 4.69, 23.489], [7.25, 9.14, 24.157], [4.345, 9.14, 24.154], [1.456, 0.21, 24.115], [1.451, 3.196, 24.097], [7.257, 6.175, 24.141], [4.364, 0.212, 24.121], [4.361, 3.203, 24.094], [4.351, 6.184, 24.138]]}}, {"contact_face": "(010)", "contact_strains_percent": [2.6, -0.0], "area_angstrom2": 69.1, "formula": "B66Cr64Ga68O102", "electron_barrier_eV": 0.54, "hole_barrier_eV": 3.65, "interface_energy_J_per_m2": 2.56, "k_mesh": [6, 2, 1], "largest_force_eV_per_angstrom": 0.041, "relaxation_settled": true, "thickest_mixed_layer_angstrom": 0.0, "contact_atoms": 130, "contact_atoms_over_3.6_angstrom_from_the_semiconductors": 94, "structure_from_the_learned_potential": {"lattice_angstrom": [[5.808, 0.0, 0.0], [2.884, 11.902, 0.0], [-1.464, 4.464, 42.095]], "species": ["Cr", "Cr", "Cr", "Cr", "Cr", "Cr", "Cr", "Cr", "B", "B", "B", "B", "B", "B", "B", "B", "B", "B", "B", "B", "B", "B", "B", "B", "Cr", "Cr", "Cr", "Cr", "Cr", "Cr", "Cr", "Cr", "B", "O", "Ga", "Ga", "O", "O", "O", "O", "O", "Ga", "Ga", "O", "Ga", "O", "Ga", "Ga", "O", "O", "O", "O", "Ga", "Ga", "O", "O", "O", "O", "Ga", "O", "O", "Ga", "Ga", "O", "O", "O", "O", "O", "O", "Ga", "Ga", "Ga", "Ga", "Ga", "Ga", "Ga", "Ga", "O", "O", "O", "O", "O", "O", "Ga", "Ga", "Ga", "Ga", "O", "O", "O", "O", "O", "O", "Ga", "Ga", "Ga", "Ga", "O", "O", "O", "O", "O", "O", "Ga", "Ga", "Ga", "Ga", "O", "O", "O", "O", "O", "O", "Ga", "Ga", "Ga", "Ga", "O", "O", "O", "O", "O", "O", "Ga", "Ga", "Ga", "Ga", "O", "O", "O", "O", "O", "O", "Ga", "Ga", "Ga", "Ga", "O", "O", "O", "O", "O", "O", "Ga", "Ga", "Ga", "Ga", "O", "O", "O", "O", "O", "O", "Ga", "Ga", "Ga", "Ga", "O", "O", "O", "O", "O", "O", "Ga", "Ga", "Ga", "Ga", "O", "O", "O", "O", "O", "O", "Ga", "O", "Ga", "O", "Ga", "O", "O", "O", "O", "Ga", "Ga", "O", "O", "O", "O", "Ga", "Ga", "O", "Ga", "O", "Ga", "Ga", "O", "O", "O", "O", "O", "Ga", "Ga", "O", "B", "Cr", "Cr", "Cr", "Cr", "Cr", "Cr", "Cr", "Cr", "B", "B", "B", "B", "B", "B", "B", "B", "B", "B", "B", "B", "B", "B", "B", "B", "Cr", "Cr", "Cr", "Cr", "Cr", "Cr", "Cr", "Cr", "Cr", "Cr", "Cr", "Cr", "Cr", "Cr", "Cr", "Cr", "B", "B", "B", "B", "B", "B", "B", "B", "B", "B", "B", "B", "B", "B", "B", "B", "Cr", "Cr", "Cr", "Cr", "Cr", "Cr", "Cr", "Cr", "Cr", "Cr", "Cr", "Cr", "Cr", "Cr", "Cr", "Cr", "B", "B", "B", "B", "B", "B", "B", "B", "B", "B", "B", "B", "B", "B", "B", "B", "Cr", "Cr", "Cr", "Cr", "Cr", "Cr", "Cr", "Cr"], "cartesian_positions_angstrom": [[2.915, 1.712, -16.435], [5.805, 1.731, -16.428], [5.804, 10.604, -16.381], [2.903, 10.602, -16.374], [5.798, 4.712, -16.345], [2.905, 4.714, -16.337], [2.9, 7.657, -16.299], [5.799, 7.656, -16.295], [1.492, 0.209, -15.821], [4.349, 0.221, -15.789], [1.454, 3.222, -15.765], [4.341, 3.218, -15.729], [7.256, 9.141, -15.681], [7.252, 6.185, -15.668], [4.344, 9.131, -15.658], [4.35, 6.182, -15.65], [1.413, 1.711, -14.862], [4.382, 1.713, -14.797], [4.37, 10.653, -14.742], [7.241, 10.675, -14.735], [1.453, 4.666, -14.682], [4.345, 4.66, -14.658], [7.26, 7.681, -14.607], [4.342, 7.678, -14.591], [0.058, 0.228, -14.293], [2.906, 0.336, -14.184], [5.813, 3.143, -14.18], [2.875, 3.083, -14.142], [5.824, 9.226, -14.105], [2.889, 6.172, -14.075], [5.812, 6.109, -14.075], [2.858, 9.236, -14.05], [1.26, 1.727, -13.058], [2.597, 1.709, -12.54], [4.202, 10.929, -12.341], [4.72, 0.675, -12.327], [2.888, 6.124, -12.198], [5.828, 5.937, -12.193], [2.845, 9.587, -12.156], [5.805, 9.853, -12.124], [6.071, 2.211, -12.115], [3.075, 4.245, -12.04], [5.661, 7.84, -12.001], [4.303, 11.898, -10.694], [5.869, 4.879, -10.694], [4.328, 0.051, -10.685], [7.287, 9.978, -10.695], [2.868, 7.11, -10.665], [1.663, 3.894, -10.641], [7.061, 8.004, -10.64], [4.254, 4.005, -10.606], [4.49, 7.904, -10.56], [1.385, 1.911, -10.474], [4.318, 10.812, -9.173], [2.702, 9.943, -9.178], [2.797, 2.072, -9.158], [5.912, 9.851, -9.159], [2.85, 6.029, -9.154], [4.361, 1.07, -9.141], [5.871, 5.89, -9.148], [5.94, 2.002, -9.083], [3.017, 4.109, -9.065], [5.707, 7.827, -9.048], [4.371, 11.852, -7.64], [4.306, 0.057, -7.621], [1.596, 3.879, -7.621], [7.11, 8.022, -7.621], [4.206, 3.996, -7.586], [4.493, 7.917, -7.58], [5.821, 4.872, -7.605], [2.886, 7.037, -7.602], [7.321, 10.026, -7.61], [1.36, 1.879, -7.542], [4.337, 10.828, -6.084], [4.347, 1.069, -6.07], [2.987, 4.074, -6.047], [5.708, 7.839, -6.044], [2.725, 9.949, -6.106], [5.948, 1.969, -6.078], [5.923, 9.843, -6.109], [2.765, 2.061, -6.103], [2.843, 6.001, -6.093], [5.855, 5.904, -6.092], [5.802, 4.873, -4.557], [2.89, 7.029, -4.557], [7.328, 10.013, -4.557], [1.364, 1.888, -4.557], [4.192, 3.996, -4.557], [4.5, 7.906, -4.557], [1.58, 3.888, -4.557], [7.111, 8.013, -4.557], [4.309, 0.045, -4.557], [4.382, 11.857, -4.557], [4.339, 10.824, -3.038], [4.352, 1.078, -3.038], [2.982, 4.062, -3.038], [5.709, 7.839, -3.038], [2.729, 9.947, -3.038], [5.962, 1.955, -3.038], [5.926, 9.839, -3.038], [2.766, 2.062, -3.038], [2.847, 5.996, -3.038], [5.844, 5.906, -3.038], [5.802, 4.873, -1.519], [2.89, 7.029, -1.519], [7.328, 10.013, -1.519], [1.364, 1.888, -1.519], [4.192, 3.996, -1.519], [4.5, 7.906, -1.519], [1.58, 3.888, -1.519], [7.111, 8.013, -1.519], [4.309, 0.045, -1.519], [4.382, 11.857, -1.519], [4.339, 10.824, 0.0], [4.352, 1.078, 0.0], [2.982, 4.062, 0.0], [5.709, 7.839, 0.0], [2.729, 9.947, 0.0], [5.962, 1.955, 0.0], [5.926, 9.839, 0.0], [2.766, 2.062, 0.0], [2.847, 5.996, 0.0], [5.844, 5.906, 0.0], [5.802, 4.873, 1.519], [2.89, 7.029, 1.519], [7.328, 10.013, 1.519], [1.364, 1.888, 1.519], [4.192, 3.996, 1.519], [4.5, 7.906, 1.519], [1.58, 3.888, 1.519], [7.111, 8.013, 1.519], [4.309, 0.045, 1.519], [4.382, 11.857, 1.519], [4.339, 10.824, 3.038], [4.352, 1.078, 3.038], [2.982, 4.062, 3.038], [5.709, 7.839, 3.038], [2.729, 9.947, 3.038], [5.962, 1.955, 3.038], [5.926, 9.839, 3.038], [2.766, 2.062, 3.038], [2.847, 5.996, 3.038], [5.844, 5.906, 3.038], [5.802, 4.873, 4.557], [2.89, 7.029, 4.557], [7.328, 10.013, 4.557], [1.364, 1.888, 4.557], [4.192, 3.996, 4.557], [4.5, 7.906, 4.557], [1.58, 3.888, 4.557], [7.111, 8.013, 4.557], [4.309, 0.045, 4.557], [4.382, 11.857, 4.557], [4.338, 10.828, 6.084], [4.348, 1.069, 6.07], [2.988, 4.074, 6.049], [5.709, 7.84, 6.044], [2.725, 9.95, 6.106], [5.948, 1.97, 6.076], [5.924, 9.843, 6.109], [2.766, 2.062, 6.104], [2.843, 6.001, 6.093], [5.856, 5.905, 6.091], [1.36, 1.882, 7.541], [7.322, 10.026, 7.611], [2.888, 7.035, 7.604], [5.821, 4.874, 7.604], [4.494, 7.916, 7.578], [4.206, 3.998, 7.589], [7.112, 8.022, 7.622], [1.596, 3.88, 7.622], [4.308, 0.058, 7.621], [4.373, 11.856, 7.638], [5.708, 7.831, 9.046], [5.939, 2.002, 9.081], [3.018, 4.109, 9.071], [5.872, 5.892, 9.147], [4.361, 1.07, 9.141], [2.851, 6.028, 9.158], [5.914, 9.854, 9.158], [2.797, 2.073, 9.16], [2.704, 9.946, 9.177], [4.321, 10.816, 9.172], [1.383, 1.914, 10.473], [4.49, 7.911, 10.555], [4.259, 4.003, 10.61], [7.062, 8.008, 10.637], [1.665, 3.894, 10.646], [2.869, 7.114, 10.666], [7.292, 9.98, 10.697], [4.326, 0.05, 10.684], [5.872, 4.884, 10.694], [4.306, 11.902, 10.694], [5.661, 7.841, 11.997], [3.085, 4.256, 12.045], [6.079, 2.204, 12.122], [5.802, 9.845, 12.13], [2.842, 9.597, 12.153], [5.828, 5.944, 12.19], [2.889, 6.129, 12.198], [4.703, 0.678, 12.329], [4.203, 10.928, 12.336], [2.614, 1.714, 12.544], [1.275, 1.738, 13.064], [2.855, 9.238, 14.055], [5.806, 6.119, 14.081], [2.885, 6.181, 14.082], [5.818, 9.232, 14.11], [2.875, 3.088, 14.139], [5.805, 3.149, 14.178], [2.897, 0.336, 14.185], [0.051, 0.23, 14.293], [4.338, 7.684, 14.588], [7.254, 7.685, 14.604], [4.338, 4.665, 14.656], [1.449, 4.67, 14.676], [7.237, 10.676, 14.733], [4.363, 10.656, 14.742], [4.377, 1.716, 14.797], [1.406, 1.714, 14.858], [4.345, 6.188, 15.651], [4.338, 9.136, 15.66], [7.246, 6.19, 15.668], [7.251, 9.144, 15.683], [4.335, 3.222, 15.728], [1.448, 3.227, 15.759], [4.342, 0.224, 15.788], [1.486, 0.212, 15.821], [5.794, 7.66, 16.298], [2.894, 7.661, 16.3], [2.897, 4.718, 16.337], [5.792, 4.714, 16.344], [2.896, 10.605, 16.376], [5.797, 10.605, 16.384], [5.799, 1.733, 16.428], [2.907, 1.716, 16.433], [4.35, 3.204, 17.994], [1.451, 3.205, 17.997], [7.251, 6.182, 17.954], [4.348, 6.181, 17.951], [7.247, 9.147, 17.968], [4.345, 9.147, 17.965], [4.359, 0.222, 18.014], [1.457, 0.222, 18.02], [2.896, 4.696, 18.589], [5.8, 4.695, 18.593], [5.796, 7.663, 18.575], [2.892, 7.663, 18.577], [5.792, 10.633, 18.614], [2.888, 10.632, 18.612], [2.902, 1.712, 18.635], [5.806, 1.713, 18.634], [2.9, 3.207, 19.626], [5.803, 3.207, 19.624], [5.798, 6.181, 19.594], [2.895, 6.181, 19.594], [5.794, 9.145, 19.608], [2.89, 9.145, 19.608], [2.906, 0.219, 19.642], [5.809, 0.219, 19.64], [1.446, 4.699, 20.222], [4.349, 4.699, 20.222], [4.345, 7.664, 20.217], [7.249, 7.664, 20.217], [4.34, 10.626, 20.243], [7.245, 10.627, 20.243], [1.451, 1.714, 20.251], [4.355, 1.713, 20.25], [2.903, 3.189, 21.862], [5.806, 3.189, 21.862], [5.801, 6.182, 21.842], [2.897, 6.182, 21.842], [5.796, 9.16, 21.863], [2.891, 9.16, 21.864], [2.907, 0.219, 21.881], [5.811, 0.219, 21.881], [1.447, 4.684, 22.454], [4.35, 4.684, 22.456], [4.343, 7.671, 22.464], [7.248, 7.671, 22.462], [4.339, 10.64, 22.496], [7.243, 10.64, 22.496], [1.451, 1.703, 22.492], [4.356, 1.704, 22.492], [1.45, 3.194, 23.485], [4.354, 3.193, 23.486], [4.347, 6.178, 23.458], [7.251, 6.177, 23.456], [4.341, 9.156, 23.496], [7.245, 9.157, 23.499], [1.454, 0.22, 23.52], [4.358, 0.22, 23.518], [5.805, 4.687, 24.076], [2.899, 4.687, 24.082], [2.89, 7.667, 24.099], [5.799, 7.668, 24.094], [2.888, 10.639, 24.142], [5.791, 10.639, 24.14], [5.809, 1.704, 24.133], [2.904, 1.704, 24.131]]}, "structure_relaxed_in_r2scan": {"lattice_angstrom": [[5.808, 0.0, 0.0], [2.884, 11.902, 0.0], [-1.466, 4.462, 42.117]], "species": ["Cr", "Cr", "Cr", "Cr", "Cr", "Cr", "Cr", "Cr", "B", "B", "B", "B", "B", "B", "B", "B", "B", "B", "B", "B", "B", "B", "B", "B", "Cr", "Cr", "Cr", "Cr", "Cr", "Cr", "Cr", "Cr", "B", "O", "Ga", "Ga", "O", "O", "O", "O", "O", "Ga", "Ga", "O", "Ga", "O", "Ga", "Ga", "O", "O", "O", "O", "Ga", "Ga", "O", "O", "O", "O", "Ga", "O", "O", "Ga", "Ga", "O", "O", "O", "O", "O", "O", "Ga", "Ga", "Ga", "Ga", "Ga", "Ga", "Ga", "Ga", "O", "O", "O", "O", "O", "O", "Ga", "Ga", "Ga", "Ga", "O", "O", "O", "O", "O", "O", "Ga", "Ga", "Ga", "Ga", "O", "O", "O", "O", "O", "O", "Ga", "Ga", "Ga", "Ga", "O", "O", "O", "O", "O", "O", "Ga", "Ga", "Ga", "Ga", "O", "O", "O", "O", "O", "O", "Ga", "Ga", "Ga", "Ga", "O", "O", "O", "O", "O", "O", "Ga", "Ga", "Ga", "Ga", "O", "O", "O", "O", "O", "O", "Ga", "Ga", "Ga", "Ga", "O", "O", "O", "O", "O", "O", "Ga", "Ga", "Ga", "Ga", "O", "O", "O", "O", "O", "O", "Ga", "Ga", "Ga", "Ga", "O", "O", "O", "O", "O", "O", "Ga", "O", "Ga", "O", "Ga", "O", "O", "O", "O", "Ga", "Ga", "O", "O", "O", "O", "Ga", "Ga", "O", "Ga", "O", "Ga", "Ga", "O", "O", "O", "O", "O", "Ga", "Ga", "O", "B", "Cr", "Cr", "Cr", "Cr", "Cr", "Cr", "Cr", "Cr", "B", "B", "B", "B", "B", "B", "B", "B", "B", "B", "B", "B", "B", "B", "B", "B", "Cr", "Cr", "Cr", "Cr", "Cr", "Cr", "Cr", "Cr", "Cr", "Cr", "Cr", "Cr", "Cr", "Cr", "Cr", "Cr", "B", "B", "B", "B", "B", "B", "B", "B", "B", "B", "B", "B", "B", "B", "B", "B", "Cr", "Cr", "Cr", "Cr", "Cr", "Cr", "Cr", "Cr", "Cr", "Cr", "Cr", "Cr", "Cr", "Cr", "Cr", "Cr", "B", "B", "B", "B", "B", "B", "B", "B", "B", "B", "B", "B", "B", "B", "B", "B", "Cr", "Cr", "Cr", "Cr", "Cr", "Cr", "Cr", "Cr"], "cartesian_positions_angstrom": [[2.922, 1.716, -16.43], [5.814, 1.734, -16.432], [5.807, 10.602, -16.401], [2.904, 10.606, -16.384], [5.805, 4.719, -16.355], [2.911, 4.726, -16.356], [2.902, 7.66, -16.332], [5.8, 7.656, -16.32], [1.487, 0.201, -15.808], [4.366, 0.216, -15.783], [1.461, 3.234, -15.742], [4.36, 3.226, -15.713], [7.258, 9.142, -15.674], [7.257, 6.188, -15.668], [4.345, 9.136, -15.654], [4.35, 6.191, -15.64], [1.425, 1.718, -14.837], [4.402, 1.718, -14.804], [4.365, 10.644, -14.736], [7.249, 10.662, -14.742], [1.46, 4.676, -14.689], [4.348, 4.679, -14.663], [7.262, 7.68, -14.641], [4.336, 7.685, -14.617], [0.053, 0.23, -14.278], [2.913, 0.29, -14.242], [5.826, 3.18, -14.196], [2.897, 3.1, -14.147], [5.82, 9.239, -14.126], [2.885, 6.187, -14.099], [5.817, 6.127, -14.106], [2.864, 9.214, -14.1], [1.337, 1.716, -13.047], [2.664, 1.7, -12.493], [4.168, 10.899, -12.333], [4.646, 0.73, -12.334], [2.891, 6.16, -12.172], [5.827, 5.926, -12.17], [2.82, 9.596, -12.107], [5.786, 9.841, -12.107], [6.127, 2.16, -12.107], [3.076, 4.3, -12.073], [5.641, 7.822, -12.029], [4.319, 11.898, -10.672], [5.87, 4.881, -10.687], [4.318, 0.044, -10.672], [7.291, 9.98, -10.733], [2.858, 7.146, -10.66], [1.67, 3.895, -10.622], [7.04, 8.014, -10.604], [4.254, 3.993, -10.609], [4.489, 7.916, -10.544], [1.387, 1.904, -10.47], [4.319, 10.812, -9.176], [2.698, 9.949, -9.162], [2.789, 2.067, -9.118], [5.911, 9.854, -9.112], [2.848, 6.034, -9.147], [4.36, 1.059, -9.143], [5.867, 5.889, -9.129], [5.941, 1.993, -9.064], [3.024, 4.113, -9.094], [5.706, 7.835, -9.067], [4.367, 11.855, -7.627], [4.304, 0.055, -7.609], [1.599, 3.884, -7.592], [7.108, 8.017, -7.59], [4.202, 4.009, -7.582], [4.496, 7.904, -7.569], [5.821, 4.876, -7.604], [2.886, 7.03, -7.605], [7.319, 10.023, -7.628], [1.366, 1.882, -7.55], [4.336, 10.827, -6.094], [4.351, 1.068, -6.08], [2.985, 4.071, -6.07], [5.712, 7.844, -6.066], [2.718, 9.96, -6.091], [5.954, 1.959, -6.063], [5.923, 9.846, -6.077], [2.766, 2.059, -6.076], [2.843, 5.999, -6.08], [5.85, 5.905, -6.078], [5.802, 4.873, -4.557], [2.89, 7.029, -4.557], [7.328, 10.013, -4.557], [1.364, 1.888, -4.557], [4.192, 3.996, -4.557], [4.5, 7.906, -4.557], [1.58, 3.888, -4.557], [7.111, 8.013, -4.557], [4.309, 0.045, -4.557], [4.382, 11.857, -4.557], [4.339, 10.824, -3.038], [4.352, 1.078, -3.038], [2.982, 4.062, -3.038], [5.709, 7.839, -3.038], [2.729, 9.947, -3.038], [5.962, 1.955, -3.038], [5.926, 9.839, -3.038], [2.766, 2.062, -3.038], [2.847, 5.996, -3.038], [5.844, 5.906, -3.038], [5.802, 4.873, -1.519], [2.89, 7.029, -1.519], [7.328, 10.013, -1.519], [1.364, 1.888, -1.519], [4.192, 3.996, -1.519], [4.5, 7.906, -1.519], [1.58, 3.888, -1.519], [7.111, 8.013, -1.519], [4.309, 0.045, -1.519], [4.382, 11.857, -1.519], [4.339, 10.824, 0.0], [4.352, 1.078, 0.0], [2.982, 4.062, 0.0], [5.709, 7.839, 0.0], [2.729, 9.947, 0.0], [5.962, 1.955, 0.0], [5.926, 9.839, 0.0], [2.766, 2.062, 0.0], [2.847, 5.996, 0.0], [5.844, 5.906, 0.0], [5.802, 4.873, 1.519], [2.89, 7.029, 1.519], [7.328, 10.013, 1.519], [1.364, 1.888, 1.519], [4.192, 3.996, 1.519], [4.5, 7.906, 1.519], [1.58, 3.888, 1.519], [7.111, 8.013, 1.519], [4.309, 0.045, 1.519], [4.382, 11.857, 1.519], [4.339, 10.824, 3.038], [4.352, 1.078, 3.038], [2.982, 4.062, 3.038], [5.709, 7.839, 3.038], [2.729, 9.947, 3.038], [5.962, 1.955, 3.038], [5.926, 9.839, 3.038], [2.766, 2.062, 3.038], [2.847, 5.996, 3.038], [5.844, 5.906, 3.038], [5.802, 4.873, 4.557], [2.89, 7.029, 4.557], [7.328, 10.013, 4.557], [1.364, 1.888, 4.557], [4.192, 3.996, 4.557], [4.5, 7.906, 4.557], [1.58, 3.888, 4.557], [7.111, 8.013, 4.557], [4.309, 0.045, 4.557], [4.382, 11.857, 4.557], [4.335, 10.828, 6.094], [4.35, 1.068, 6.08], [2.984, 4.071, 6.069], [5.712, 7.845, 6.065], [2.718, 9.96, 6.092], [5.954, 1.958, 6.062], [5.922, 9.847, 6.076], [2.765, 2.058, 6.076], [2.843, 5.999, 6.079], [5.85, 5.905, 6.078], [1.365, 1.882, 7.55], [7.317, 10.022, 7.628], [2.886, 7.03, 7.604], [5.82, 4.877, 7.604], [4.495, 7.904, 7.569], [4.2, 4.009, 7.582], [7.107, 8.015, 7.59], [1.598, 3.886, 7.592], [4.304, 0.055, 7.609], [4.365, 11.856, 7.627], [5.705, 7.836, 9.067], [5.94, 1.992, 9.063], [3.022, 4.112, 9.093], [5.864, 5.889, 9.13], [4.358, 1.058, 9.142], [2.847, 6.034, 9.147], [5.909, 9.856, 9.112], [2.788, 2.066, 9.117], [2.695, 9.95, 9.162], [4.316, 10.813, 9.176], [1.386, 1.904, 10.469], [4.487, 7.915, 10.543], [4.251, 3.993, 10.609], [7.037, 8.013, 10.606], [1.668, 3.895, 10.622], [2.856, 7.146, 10.66], [7.287, 9.98, 10.734], [4.317, 0.044, 10.672], [5.867, 4.88, 10.687], [4.316, 11.897, 10.672], [5.638, 7.822, 12.029], [3.073, 4.299, 12.074], [6.123, 2.159, 12.106], [5.782, 9.841, 12.107], [2.816, 9.597, 12.109], [5.824, 5.925, 12.169], [2.888, 6.159, 12.172], [4.64, 0.735, 12.335], [4.164, 10.9, 12.334], [2.66, 1.699, 12.491], [1.333, 1.715, 13.047], [2.86, 9.214, 14.098], [5.812, 6.127, 14.104], [2.88, 6.188, 14.099], [5.815, 9.239, 14.125], [2.892, 3.099, 14.146], [5.821, 3.179, 14.195], [2.908, 0.288, 14.241], [0.047, 0.229, 14.278], [4.331, 7.685, 14.617], [7.257, 7.68, 14.64], [4.343, 4.678, 14.661], [1.455, 4.676, 14.688], [7.244, 10.661, 14.742], [4.36, 10.643, 14.736], [4.397, 1.717, 14.803], [1.42, 1.716, 14.836], [4.344, 6.191, 15.638], [4.34, 9.136, 15.653], [7.252, 6.189, 15.667], [7.253, 9.142, 15.674], [4.356, 3.225, 15.711], [1.456, 3.233, 15.74], [4.361, 0.214, 15.783], [1.481, 0.2, 15.807], [5.796, 7.657, 16.319], [2.897, 7.661, 16.331], [2.906, 4.726, 16.353], [5.8, 4.72, 16.352], [2.899, 10.606, 16.385], [5.801, 10.602, 16.402], [5.809, 1.732, 16.431], [2.917, 1.714, 16.428], [4.356, 3.207, 17.982], [1.455, 3.207, 17.987], [7.253, 6.18, 17.953], [4.349, 6.182, 17.948], [7.251, 9.146, 17.966], [4.347, 9.149, 17.962], [4.363, 0.222, 18.006], [1.463, 0.222, 18.01], [2.902, 4.695, 18.605], [5.806, 4.695, 18.604], [5.801, 7.664, 18.593], [2.897, 7.665, 18.596], [5.797, 10.635, 18.63], [2.893, 10.634, 18.627], [2.908, 1.715, 18.641], [5.813, 1.714, 18.642], [2.906, 3.208, 19.628], [5.809, 3.208, 19.625], [5.802, 6.182, 19.6], [2.9, 6.181, 19.602], [5.799, 9.146, 19.615], [2.895, 9.147, 19.617], [2.912, 0.222, 19.645], [5.815, 0.22, 19.644], [1.451, 4.698, 20.227], [4.355, 4.696, 20.227], [4.349, 7.665, 20.223], [7.253, 7.663, 20.223], [4.345, 10.63, 20.245], [7.248, 10.63, 20.246], [1.457, 1.715, 20.251], [4.36, 1.717, 20.25], [2.904, 3.193, 21.878], [5.808, 3.194, 21.876], [5.804, 6.183, 21.862], [2.9, 6.183, 21.862], [5.799, 9.158, 21.882], [2.895, 9.16, 21.883], [2.91, 0.221, 21.896], [5.815, 0.22, 21.897], [1.451, 4.688, 22.475], [4.355, 4.687, 22.476], [4.349, 7.672, 22.484], [7.254, 7.672, 22.482], [4.343, 10.642, 22.513], [7.247, 10.641, 22.512], [1.456, 1.706, 22.507], [4.36, 1.707, 22.506], [1.453, 3.197, 23.491], [4.358, 3.196, 23.494], [4.353, 6.18, 23.473], [7.256, 6.181, 23.474], [4.346, 9.157, 23.507], [7.25, 9.157, 23.507], [1.458, 0.223, 23.525], [4.362, 0.223, 23.522], [5.81, 4.689, 24.107], [2.902, 4.689, 24.111], [2.896, 7.67, 24.132], [5.802, 7.671, 24.128], [2.889, 10.643, 24.168], [5.793, 10.641, 24.163], [5.812, 1.709, 24.156], [2.908, 1.706, 24.152]]}}], "notes_on_the_results": {"notes": ["the search could add or remove atoms at the chemical potentials given, as if from a reservoir, and the interface energy includes what that gained; had the two crystals been their only source, with pure elements left over, the same cells would give 2.66 J/m², or less if those elements reacted in turn", "the valence edge is the highest level on the k-mesh, without spin–orbit coupling, so the gap and the hole barrier may be a little over this method's converged values"]}, "run_times": ["structure search with the learned potential PET-MAD, 4 runs (263 to 300 atoms): 1,055 to 1,644 s each on 16 vCPUs (AMD EPYC, Intel Xeon).", "r²SCAN relaxation, 2 runs (290 to 300 atoms): 651 to 703 s each on 16 vCPUs (AMD EPYC).", "r²SCAN single point (290 atoms): 624 s on 60 vCPUs (AMD EPYC).", "r²SCAN single point (300 atoms): 225 s on 60 vCPUs (AMD EPYC)."]}